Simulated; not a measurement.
{"formula": "GdYZr2Sb2", "space_group": "I4mm", "property": "plasma frequency and Fermi velocity", "method": {"name": "r²SCAN+rVV10", "program": "The DFT code and BoltzTraP2 26.3.1", "known_error": "In our tests on 28 metals, its plasma frequencies missed the measured ones by 13% in the median and were mostly too high, most of all in the magnets Fe and FeSn, at 1.7 and 2.6 times the measured."}, "notes": ["BoltzTraP2 interpolated the bands from 1160 irreducible k-points. The sums over the Fermi surface are at 300 K, without spin–orbit coupling. The plasma frequency is Drude's, unscreened. All electrons are taken to have one mean free path λ, which isn't calculated. Correlations that make electrons heavier are left out.", "These are the figures of the magnetic order that is given, and can change much with that order."], "caution": "The crystal's structure or ground state is in some doubt; see the notes after the results.", "structure": {"cell": {"a": 4.263, "c": 16.744}, "sites": [["Gd", "2a", 0, 0, 0], ["Y", "2a", 0, 0, 0.3558], ["Zr", "4b", 0, 0.5, 0.1785], ["Sb", "2a", 0, 0, 0.5478], ["Sb", "2a", 0, 0, 0.8091]], "relaxed_in": "r²SCAN+rVV10", "starting_structure": "a calculated one from the Open Quantum Materials Database"}, "values": {"plasma_frequency_eV": 2.82, "rms_fermi_velocity_1e5_m_per_s": 3.54, "resistivity_times_mean_free_path_1e-16_ohm_m2": 23.7, "lowest_plasma_frequency_eV": 1.36, "highest_plasma_frequency_eV": 3.32, "resistivity_times_mean_free_path_along_best_axis_1e-16_ohm_m2": 17.3, "resistivity_times_mean_free_path_along_worst_axis_1e-16_ohm_m2": 91.2}, "ground_state": {"method": "r²SCAN+rVV10", "program": "dft", "energy_above_hull_meV_per_atom": 8, "magnetic_order": "antiferromagnetic", "kind_of_order_is_decided_in_this_method": false}, "notes_on_the_results": {"notes": ["The plasma frequency is 3.32 eV in the ab plane and 1.36 along c, with a root mean square of 2.82. On their own k-mesh, these sums have 0.62 states per eV and atom at the Fermi level.", "The resistivity times λ is 17.3 × 10⁻¹⁶ Ω m² in the ab plane and 91.2 along c, with a harmonic mean of 23.7.", "The remaining notes are on the crystal's structure and ground state.", "The magnetic order is undecided, since the lowest states are too close to rank with confidence.", "r²SCAN+rVV10 can choose the wrong magnetic order in a metal."]}, "run_times": {"this_property": ["r²SCAN+rVV10 single point with band energies, 10 runs (12 atoms, 288 k-points, spin-polarised): from 29 s (bands at 40 k-points) to 6.3 min (bands at 320 k-points) on 16 vCPUs, summing to 20 min.", "BoltzTraP2, band interpolation and Boltzmann transport, 5 runs (12 atoms, 16 bands): from 4 s (40 irreducible k-points) to 15 s (1,160 irreducible k-points) on 4 vCPUs (AMD EPYC), summing to 35 s.", "Together these used 5.4 vCPU-hours."]}}